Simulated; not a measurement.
{"formula": "Ca5AuGa2", "space_group": "I4/mcm", "property": "relaxed structure and formation energy", "method": {"name": "r²SCAN", "program": "dft", "known_error": "On alloys and other crystals with few anions or none in our tests, it missed measured formation enthalpies by 0.05 eV per atom and volumes by 1.5% on average. Its competing phases and elements may have used any of our builds. Put on one zero, their energies agreed within 0.13 meV per atom in nine of ten, but about one magnetic run in fifty ended in another state."}, "notes": ["The values with spin–orbit coupling rest on a further run, with no atom moved. All the others leave it out.", "The hull is built from a list of measured and predicted phases of these elements, in the same method. Most of those were relaxed by a learned potential and then loosely by DFT, which in a few left the potential's cell as it was.", "In our tests the cohesive energies of 22 transition metals missed by 0.4 eV per atom on average, and a compound carries its elements' errors in proportion.", "The states at the Fermi level are averaged over about 0.1 eV.", "A label such as Ca1 counts that element's sites, in the structure's order.", "The formation energy is relative to fcc Ca, fcc Au and α-Ga.", "Our list of phases has no other structure of this formula, so none was compared."], "structure": {"cell": {"a": 7.797, "c": 15.007}, "sites": [["Ca", "4c", 0, 0, 0], ["Ca", "16l", 0.1744, 0.6744, 0.1445], ["Au", "4a", 0, 0, 0.25], ["Ga", "8h", 0.3867, 0.8867, 0]], "relaxed_in": "r²SCAN", "before_relaxation": {"source": "a calculated one from the Alexandria database", "space_group": "I4/mcm", "cell": {"a": 7.794, "c": 15.197}, "sites": [["Ca", "4c", 0, 0, 0], ["Ca", "16l", 0.1731, 0.6731, 0.1456], ["Au", "4a", 0, 0, 0.25], ["Ga", "8h", 0.384, 0.884, 0]]}}, "values": {"formation_energy_eV_per_atom": -0.501, "energy_above_hull_meV_per_atom": 32, "cohesive_energy_eV_per_atom": 2.94, "band_gap_eV": 0.0, "states_at_fermi_level_per_eV_per_atom": 0.68, "unenhanced_sommerfeld_coefficient_mJ_per_K2_per_mol_of_atoms": 1.6, "density_g_per_cm3": 3.91, "volume_Å3_per_atom": 28.51, "magnetic_order": "none", "formation_energy_with_spin_orbit_eV_per_atom": -0.505, "band_gap_with_spin_orbit_eV": 0.0, "states_at_fermi_level_with_spin_orbit_per_eV_per_atom": 0.68, "dimensions_of_bonding": 3, "is_polar": false, "nearest_neighbours_Å": {"Ga–Ga": 2.5, "Ca–Ga": 3.14, "Ca–Au": 3.29}, "neighbours": {"Ca1": "4 Ga at 3.14 Å, 8 Ca at 3.60 Å and 2 Au at 3.75 Å", "Ca2": "3 Ga (2 at 3.16 and 1 at 3.19 Å), 2 Au at 3.29 Å and 4 Ca (1 at 3.58, 2 at 3.60 and 1 at 3.85 Å)", "Au": "10 Ca (8 at 3.29 and 2 at 3.75 Å)", "Ga": "1 Ga at 2.50 Å and 8 Ca (2 at 3.14, 4 at 3.16 and 2 at 3.19 Å)"}, "lowest_mixture_of_other_formulas": [{"formula": "Ca5Au2Ga", "space_group": "I4/mcm", "share_of_atoms": 0.5, "formation_energy_eV_per_atom": -0.626, "structure_is_from": "Alexandria"}, {"formula": "Ca8Ga7", "space_group": "P2_13", "share_of_atoms": 0.252, "formation_energy_eV_per_atom": -0.519, "structure_is_by_analogy": true}, {"formula": "Ca28Ga11", "space_group": "Imm2", "share_of_atoms": 0.248, "formation_energy_eV_per_atom": -0.362, "structure_is_from": "the Materials Project"}], "energy_above_that_mixture_meV_per_atom": 32}, "notes_on_the_results": {"notes": ["DFT reaches this structure both by itself and after a learned potential has taken the relaxation's first steps. No distortion of lower symmetry was looked for, except any that an order of spins or orbitals brings, so the crystal may be unstable against one.", "The relaxed crystal is itself among the listed phases, one from Alexandria.", "The relaxation ended with a net 0.15 μB in its cell of 16 atoms, which counts as only a trace, so the final run had no spin."]}, "run_times": {"relaxation_and_ground_state": ["The learned potential PET-MAD, first guess at the structure, which DFT may not use (16 atoms): 11 s on 4 vCPUs (Intel Xeon).", "r²SCAN single point, 5 runs (16 atoms): from 10 s (75 k-points, light settings) to 38 s (200 k-points) on 4 vCPUs (AMD EPYC), summing to 2.4 min.", "r²SCAN relaxation, 3 runs (16 atoms, 5×5×5 k-mesh, spin-polarised): from 40 s (2 steps) to 77 s (8 steps) on 16 vCPUs (AMD EPYC), summing to 3.0 min.", "r²SCAN relaxation (16 atoms, 32 k-points, 3 steps): 14 s on 4 vCPUs (AMD EPYC).", "r²SCAN single point with band energies (16 atoms, 5×5×5 k-mesh, bands at 61 k-points): 18 s on 16 vCPUs (AMD EPYC).", "r²SCAN single point with density of states (16 atoms, 75 k-points, 600-point k-mesh for the density of states): 20 s on 16 vCPUs (AMD EPYC).", "r²SCAN+SOC single point with density of states (16 atoms, 75 k-points, 600-point k-mesh for the density of states): 56 s on 16 vCPUs (AMD EPYC).", "Together these used 85 vCPU-minutes."]}}